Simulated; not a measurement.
{"property": "XPS core-level shifts at a defect", "host": "hafnon, HfSiO₄", "formula": "HfSiO4", "space_group": "I4_1/amd", "defect": "Ti on a site of Hf next to a vacancy of O", "symbol": "Ti_Hf–v_O(+2)", "charge": 2, "series": ["Core-level shifts of Ti in hafnon, HfSiO₄", "Core-level shifts of the host's atoms around a guest on a site of Hf next to a vacancy of O in hafnon, HfSiO₄"], "method": "Every value is calculated by DFT, and not measured, in the plane-wave PAW program VASP 6.6.1. The cell has 180 sites, on a lattice from r²SCAN in our DFT code, with one mean-value k-point, a cutoff of 410 eV and the PAW files Hf_sv_GW, O, Si_GW and Ti_sv. The start is the lowest state of this charge in an earlier search of many sites, shapes and spins, in r²SCAN and HSE06. Its relaxation is in the meta-GGA r²SCAN, as a closed shell. That state's bonds, charges and core levels are used to choose at most three atoms, within 5.5 Å of the defect. On that structure, r²SCAN, the screened hybrid HSE06 and the GGA PBEsol give each one's binding energy as the difference of two total energies (ΔSCF), without and with a whole core hole. Its electron leaves the cell, the valence electrons relax, and the atoms and the other core electrons are held. The hole has no spin, and there is no spin–orbit coupling. Such an energy holds a constant of the PAW file, so only its shift is given, from a reference in the same supercell. Our own code aligns each cell with the perfect one by its far atoms' core levels, and takes out the potential of a charged defect's images, as Kumagai and Oba's point charges (Phys. Rev. B 89, 195205) in the crystal's calculated static permittivity. Bader charges are from critic2, with the smooth valence density summed in the whole density's basins, so they can differ from all-electron ones. The warm-ups start from neutral atoms' density, which in a charged cell draws a harmless warning from VASP's mixer (BRMIX).", "definitions": "A positive shift is to a higher binding energy. It's that between two peaks of one sample, with one Fermi level, in the limit of few defects. A defect that moves the Fermi level also moves all the peaks together, which isn't counted. A charged defect's own potential is counted, with no screening by free carriers or by a nearby defect of the other sign. The initial-state part is from the Kohn–Sham core level in the ground state, and the screening part is the rest, which is negative where the electrons screen the hole better than at the reference. The final state is the one that an SCF with a closed shell reached, and there are no satellites, widths or intensities. Few atoms lie beside a dilute defect, so a shift doesn't show that its peak could be seen. A small v is a vacancy.", "lab_check": "This method missed its lab check, whose mark was a mean miss of 25%. On 36 shifts of a host's atom with one or two known bonds changed, r²SCAN's mean miss was 0.63 eV, or 56% of the measured shifts' mean size (59% in HSE06 and 52% in PBEsol). Of the 34 that were measured at 0.3 eV or more, it gave 33 the right sign and 1 almost no shift, but it gave the smaller shift of Si–H in silicon the wrong sign. All are lines of O, C, Si, Ge or As, so no metal's line was checked, and none was measured at a lone defect in a bulk crystal. They are of the same bond at a surface, at an interface or in a film, where its strain, screening and charge differ. Our shift was too large in 13 of the 14 where our defect was charged (mostly O–H), and too small in 15 of the 22 where it was neutral. On 6 shifts between two forms of a guest, mostly in heavily doped or implanted samples, r²SCAN's mean miss was 2.55 eV (89%), with every sign right. Most of that miss is from two shifts in SiO₂ between forms of opposite charge, which it made about 2.5 times too large.", "known_error": "In our tests in r²SCAN, a cell about twice as large moved 35 shifts at 16 charged defects by a mean 0.02 eV (1.5% of their mean size) and at most 0.08, and 12 shifts at 6 neutral ones by a mean 0.04 eV (6%) and at most 0.15, at a deep defect in silicon. A cutoff of 600 eV with harder PAW files for the light elements moved 20 shifts by a mean 0.01 eV (0.7%). Like atoms' core levels in the perfect cells differ by up to 0.04 eV, and mostly by under 0.01, so a shift of under 0.1 eV means little. Searching 61 defects again, with three times the random moves, found a lower state at 7 of their 183 stable charges (4%).", "notes": ["In our tests on a few gas molecules, this PAW file for Hf, with its frozen core, made Hf 4f shifts from the HfO₂ molecule's line about 0.3 eV (19%) larger than all-electron ΔSCF's in PySCF."], "lines": [{"line": "Ti 2p", "atom": "Ti1", "which": "the defect's own Ti", "neighbours_in_r²SCAN": "7 O at 1.86 to 2.33 Å", "Bader_charge_in_r²SCAN_e": 2.36, "against": "the line of Ti_Hf(0) in the same crystal", "note": "With the hole the lowest empty level lies only 0.18 eV in r²SCAN and 0.11 eV in PBEsol above the highest filled one, at this k-point. So some charge may have fallen towards that hole, or another final state may lie close by, and this shift is less sure.", "shift_eV": {"r²SCAN": 0.58, "HSE06": 0.59, "PBEsol": 0.57}, "agreement_between_methods": "The three methods agree on the sign. They span 0.02 eV, or 3% of their mean size.", "parts_in_r²SCAN_eV": {"initial_state": 0.53, "screening": 0.05}, "alignment_and_images_included_in_r²SCAN_eV": 0.48, "reference_sites_in_r²SCAN": [{"neighbours": "8 O at 2.04 to 2.23 Å", "Bader_charge_e": 2.4}]}, {"line": "O 1s", "atom": "O18", "which": "the O whose bonds the defect changes most, or one of several such, which is on or near a site of its own, 4.2 Å from the nearest part of the defect", "neighbours_in_r²SCAN": "2 Si at 1.65 to 1.76 Å and 1 Hf at 2.29 Å", "Bader_charge_in_r²SCAN_e": -1.61, "against": "the line of O in the perfect crystal", "shift_eV": {"r²SCAN": 1.74, "HSE06": 1.74, "PBEsol": 1.63}, "agreement_between_methods": "The three methods agree on the sign. They span 0.11 eV, or 6% of their mean size.", "parts_in_r²SCAN_eV": {"initial_state": 1.55, "screening": 0.19}, "alignment_and_images_included_in_r²SCAN_eV": 0.36, "reference_sites_in_r²SCAN": [{"neighbours": "1 Si at 1.62 Å and 2 Hf at 2.12 to 2.26 Å", "Bader_charge_e": -1.48}]}, {"line": "Hf 4f", "atom": "Hf9", "which": "the Hf whose bonds the defect changes most, or one of several such, which is on or near a site of its own, 2.4 Å from the nearest part of the defect", "neighbours_in_r²SCAN": "7 O at 2.06 to 2.35 Å", "Bader_charge_in_r²SCAN_e": 2.74, "against": "the line of Hf in the perfect crystal", "shift_eV": {"r²SCAN": 0.74, "HSE06": 0.77, "PBEsol": 0.74}, "agreement_between_methods": "The three methods agree on the sign. They span 0.03 eV, or 4% of their mean size.", "parts_in_r²SCAN_eV": {"initial_state": 0.71, "screening": 0.03}, "alignment_and_images_included_in_r²SCAN_eV": 0.42, "reference_sites_in_r²SCAN": [{"neighbours": "8 O at 2.12 to 2.26 Å", "Bader_charge_e": 2.74}]}], "structure_in_r²SCAN": {"shape": "One Ti lies on an 8-fold site of Hf, with 7 O at 1.86 to 2.33 Å. A 3-fold site of O is empty, 2.39 Å from the Ti. Of the host's other atoms, these have drawn together: Si–O from 3.30 to 1.76 Å. Of the host's other atoms, these have drawn apart: O–Hf from 2.26 to 3.15 Å.", "largest_force_eV_per_Å": 0.03, "triplet_above_the_closed_shell_at_this_structure_and_k_point_eV": 3.36, "nearest_and_most_shifted_atoms": {"columns": "atom, x, y and z (Å from the defect's middle), Bader charge (e), and initial-state shift (eV; Hf 4f, O 1s, Si 2p and Ti 2p) from its own site in the perfect crystal, or for one of the defect's own atoms from its reference", "rows": ["Ti1 0.003 1.180 0.194 +2.36 +0.53", "O2 0.003 2.995 -0.204 -1.36 +1.39", "O3 1.978 0.942 0.633 -1.43 +0.67", "O4 -1.981 0.917 0.624 -1.44 +0.68", "O5 -0.014 2.102 2.065 -1.43 +0.81", "O6 1.177 0.892 -1.599 -1.43 +0.81", "O7 -1.174 0.884 -1.602 -1.43 +0.80", "O8 -0.003 -0.354 1.947 -1.47 +0.73", "Hf9 -0.002 -2.480 1.801 +2.74 +0.71", "O10 -0.005 -3.616 -0.258 -1.52 +1.05", "Si11 -0.007 -3.089 -1.768 +3.16 +0.95", "O12 1.235 -2.230 -2.309 -1.48 +0.38", "O13 -1.251 -2.240 -2.322 -1.48 +0.39", "O14 2.003 -2.362 1.254 -1.48 +0.54", "O15 -2.010 -2.370 1.253 -1.48 +0.55", "Si16 -0.005 0.827 3.101 +3.18 +0.74", "O17 0.002 -0.254 -3.858 -1.45 +0.78", "O18 0.001 -4.191 -3.141 -1.61 +1.55"]}, "references": {"Ti_Hf(0)": "One Ti lies on an 8-fold site of Hf, with 8 O at 2.04 to 2.23 Å."}, "primitive_cell_Å": ["3.2906 3.2906 2.9854", "-3.2906 -3.2906 2.9854", "3.2906 -3.2906 -2.9854"], "supercell_matrix": [[3, 1, 1], [-1, 0, 2], [-2, -3, -2]], "nearest_image_Å": 13.7}, "run_times": ["r²SCAN relaxation in VASP, with core levels and a triplet's single point, 2 runs (179 to 180 atoms): 1,279 to 1,825 s each on 16 vCPUs (AMD EPYC).", "r²SCAN relaxation of the perfect cell in VASP, with core levels (180 atoms): 632 s on 16 vCPUs (AMD EPYC).", "r²SCAN single point in VASP, and its Bader charges in critic2, 3 runs (179 to 180 atoms): 310 to 455 s each on 16 vCPUs (AMD EPYC, Intel Xeon).", "r²SCAN single points without a core hole and with each, in VASP, from a semilocal warm-up, 4 runs (179 to 180 atoms): 908 to 2,029 s each on 16 vCPUs (AMD EPYC, Intel Xeon).", "HSE06 single point without a core hole, in VASP, from a semilocal warm-up, 3 runs (179 to 180 atoms): 2,839 to 2,973 s each on 16 vCPUs (AMD EPYC, Intel Xeon).", "HSE06 single point with a core hole, in VASP, from a semilocal warm-up, 6 runs (179 to 180 atoms): 2,060 to 16,563 s each on 16 vCPUs (AMD EPYC, Intel Xeon).", "PBEsol single points without a core hole and with each, in VASP, from a semilocal warm-up, 4 runs (179 to 180 atoms): 298 to 1,591 s each on 16 vCPUs (AMD EPYC, Intel Xeon).", "PBEsol single point without a core hole, in VASP, from a semilocal warm-up (180 atoms): 259 s on 16 vCPUs (AMD EPYC)."]}